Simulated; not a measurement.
{"formula": "Mg12In3Sn", "space_group": "P4/mmm", "property": "orbital make-up of the electronic states", "method": {"name": "r²SCAN, with Löwdin's projections of the states", "program": "our DFT code", "known_error": "In our tests on 61 crystals, our DFT code and VASP agreed within 0.05 eV on a centre and 1 point on a share nine times in ten, but another choice of orbitals often changes a share by 10 to 60% of itself, and typically moves a centre by 0.1 eV, or by 0.3 for an early metal's d and 0.7 for a metal's p."}, "notes": ["Our DFT code projects the states on free atoms' orbitals, made orthogonal by Löwdin's method, and our own script averages over energy, so counts and shares are approximate.", "A shell's centre is the mean energy of the middle 80% of its filled states, over all its element's atoms, and its marks are the means around their 10% and 90% points. Its count includes its share of the bonds, so a formally empty shell has one too.", "Energies are from the Fermi level, and states are counted down to −17 eV. A shell may have gaps between its marks, so its centre is a mean and needn't be a level. Weight in a distant band can pull a mark far out, and the centre too.", "Densities of states are of both spins, and are converged to about 5%, except beside narrow peaks and in dips. Those at the Fermi level are averaged over about 0.1 eV, so beside a steep edge they take in its tail.", "These states are calculated without spin–orbit coupling, which would split In 5p and Sn 5p."], "caution": "Some of these results are doubtful; see the notes after them.", "values": {"filled_shells": {"In 5s": {"electrons_per_atom": 1.7, "centre_eV": -5.61, "lower_mark_eV": -7.7, "upper_mark_eV": -2.0}, "In 5p": {"electrons_per_atom": 3.6, "centre_eV": -2.49, "lower_mark_eV": -5.2, "upper_mark_eV": -0.5}, "Sn 5s": {"electrons_per_atom": 1.8, "centre_eV": -7.48, "lower_mark_eV": -9.0, "upper_mark_eV": -3.2}, "Sn 5p": {"electrons_per_atom": 4.2, "centre_eV": -2.75, "lower_mark_eV": -5.1, "upper_mark_eV": -0.7}}, "states_at_the_fermi_level_per_eV_per_atom": 0.38, "mean_states_per_eV_per_atom_in_ranges_from_the_fermi_level": {"−1.5 to 0 eV": 0.37, "−0.3 to 0 eV": 0.36, "0 to 0.3 eV": 0.4, "0 to 1.5 eV": 0.35}, "shares_at_the_fermi_level_percent": {"In 5p": 34, "Sn 5p": 7, "In 5s": 3, "Sn 5s": 1, "the rest": 56}, "states_at_the_fermi_level_per_eV_per_atom_of_its_element": {"In 5s": 0.059, "In 5p": 0.69, "Sn 5s": 0.039, "Sn 5p": 0.44}}, "structure": {"cell": {"a": 4.456, "c": 17.894}, "sites": [["Mg", "1a", 0, 0, 0], ["Mg", "1b", 0, 0, 0.5], ["Mg", "2g", 0, 0, 0.2502], ["Mg", "4i", 0, 0.5, 0.1252], ["Mg", "4i", 0, 0.5, 0.3743], ["In", "1c", 0.5, 0.5, 0], ["In", "2h", 0.5, 0.5, 0.2495], ["Sn", "1d", 0.5, 0.5, 0.5]], "relaxed_in": "r²SCAN", "starting_structure": "a calculated one from the Alexandria database"}, "ground_state": {"method": "r²SCAN", "program": "our DFT code", "energy_above_hull_meV_per_atom": 14, "magnetic_order": "none"}, "notes_on_the_results": {"notes": ["Within 1.5 eV of the Fermi level the density of states, per eV and atom and averaged over about 0.1 eV, is highest (0.42) at +0.80 eV. Within 1.5 eV of the Fermi level it is lowest (0.26) at +1.20 eV.", "The rest of the states lies in shells that aren't named, such as most elements' outer s, or in no orbital, as between the atoms. At the Fermi level it is so large that the named shells are a poor description. Most metals' empty p shells aren't projected on, so their neighbours' counts and shares take in part of that weight."]}, "run_times": {"this_property": ["Our DFT code, r²SCAN single point with density of states (16 atoms, 192 k-points, 900-point k-mesh for the density of states): 30 s on 16 vCPUs (AMD EPYC)."]}}